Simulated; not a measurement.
{"step": "Mo((CH3)3CN)(NH2)* → Mo((CH3)3CN)* + NH2*", "face": "β-Mo₂N(001)", "about": "Part of a network of reactions for the thermal atomic layer deposition of Mo2N on itself. The slab was cut from the crystal at rev-vdW-DF2's lattice (a = 4.244, c = 7.987 Å), and is 10.3 Å thick, with its lowest 67% of atoms held and Mo and N outermost. In rev-vdW-DF2 it had the lowest surface energy of 12 endings with the film's own formula, of 8 low-index faces that aren't polar, each in its smallest cell. In rev-vdW-DF2's tests of this slab with Cl, CO and an adatom, a finer k-mesh than the energies' moved an energy of adsorption by up to 0.03 eV (1.3%), a wider cell (where the site was the same) by 0.01 eV (0.4%), and more held layers by 0.01 eV (0.6%), where the percentages are of those energies' mean size. In rev-vdW-DF2 3.5% of the bulk crystal's phonon modes are imaginary, down to 125i cm⁻¹, so it may distort, though this slab didn't. By that functional's static energies this ending would take up more N wherever the film is stable, so a lone fragment here binds to a face that would probably be partly covered. Vibrations are taken on a rigid slab, so by the reduced mass the stretch of a bond to one of its N, other than H's, can be a quarter or more too low. The film is taken to be this form of the crystal, though it may grow in another, or be amorphous.", "method": "Plane-wave PAW DFT in our DFT code. rev-vdW-DF2 made the structures and vibrations, from starts that learned potentials proposed, and r²SCAN+rVV10, optB88-vdW and RPBE are single points on those structures. optB88-vdW is close kin to rev-vdW-DF2, so their agreement shows little, and RPBE has no dispersion, so it binds large fragments too weakly. A star marks what is adsorbed. Each fragment is alone in its cell on a clean face, where a film that grows is crowded and rough. Energies are electronic, with no zero-point energy unless they say so. The slab is Mo72N36, with its lowest 72 atoms held, in a cell of 1.08 nm² by 30 Å, with a dipole correction. Its k-mesh is 2×2 shifted for structures and 3×3 shifted for energies, which are extrapolated from a Gaussian smearing of 0.2 eV. Each energy had a search for lower electronic states. rev-vdW-DF2's also tested for a magnet, and the other methods have spin only where it found one. Wavenumbers are with the slab held still, so by the reduced mass the stretch of a bond to one of its atoms is too low, by up to about half where that atom is much the lighter. Reactants and products are each at their lowest found, and apart, from runs that aren't among those timed here. Atoms count as bonded within 1.22 times the sum of their covalent radii plus 0.1 Å, and hollows of different stacking aren't told apart.", "search": "The learned potential PET-MAD began 18 scans and 40 guesses with the bonds half made, and refined the lowest, which it also tried at 24 other places. Another learned potential climbed from 32 copies of the lowest tops. DFT tried 2 of the lowest paths, and a lower one may exist. Moves between sites and conformers are taken to be faster than the step. One calculator jumped between all these structures, which is the likely cause of any warning on its trajectory's energy.", "known_errors": ["Against 15 barriers of small molecules on Ru, Rh, Ir and NiAl, derived from measurements (three are those of functionals that match molecular beams, one of them RPBE), the mean absolute error was 0.41 eV (46% of the mean size) in rev-vdW-DF2, 0.50 (55%) in r²SCAN+rVV10, 0.35 (39%) in optB88-vdW and 0.16 (18%) in RPBE. On average rev-vdW-DF2 put the 7 from the gas 0.56 eV (77%) too low, the 5 splittings on the surface 0.29 eV (31%) too low and the 3 recombinations 0.28 eV (22%) too high. In rev-vdW-DF2, 29 differences between them of over 0.2 eV (0.87 on average) were 58% off, and 86% had the right sign. So rev-vdW-DF2 missed our pass mark (0.2 eV and 25%, with differences under 50% off and 85% right in sign). RPBE met it. Trends between faces are barely tested. No measured case had a halogen, a precursor or a large ligand, or was on Mo or a silicide.", "In all 26 whole reactions that were checked against tabulated enthalpies (of metal halides, carbonyls and RuO₄), all four methods put the way from the gaseous precursor to the film too far uphill, by a mean 1.6 to 1.9 eV a molecule (47% to 57% of the mean size). Their spread doesn't show this error, and how it's shared among the steps is unknown.", "A random 162 steps were searched again on PET-MAD alone, about three times as hard and from another seed. In rev-vdW-DF2 its top was over 0.1 eV lower (about 14% of a typical barrier) in 24, and that much higher in 11. Only 10 of the lower ones were converged saddles that lead to the products, and those were at most 0.5 eV lower.", "As a test of the program alone, VASP made r²SCAN+rVV10 single points on the same structures for 1099 steps of smaller fragments without spin. Its barriers differed from our DFT code's by a mean 0.004 eV (0.6% of their mean size), and by at most 0.03."], "outcome": "The top is a saddle that was converged on DFT's forces, with a negative curvature along its mode. DFT relaxations from its two sides gave the structures before and after it. Those could stop at 0.05 eV/Å, so either may be a shelf and no true minimum.", "top_above_the_reactants_eV": {"rev-vdW-DF2": 1.35, "r²SCAN+rVV10": 1.45, "optB88-vdW": 1.33, "RPBE": 1.29, "range": "0.16 eV, 12% of their mean size (0.12 eV without RPBE)"}, "reaction_energy_eV": {"rev-vdW-DF2": 1.15, "r²SCAN+rVV10": 1.25, "optB88-vdW": 1.13, "RPBE": 1.15, "range": "0.12 eV, 10% of their mean size (0.12 eV without RPBE)", "signs": "agree"}, "rates": {"about": "By transition-state theory, at kT/h over the highest in free energy of the top and the two sides, with no tunnelling, diffusion or count of equivalent paths. Where two fragments meet, a constant is per site, and is to be multiplied by both coverages. The adsorbate's atoms vibrate harmonically on a rigid slab, with imaginary modes and those under 50 cm⁻¹ raised to that, which understates the entropy of what is loosely bound.", "°C": [200, 300, 400], "forward": {"rev-vdW-DF2_zero_point_change_to_the_top_eV": -0.03, "rev-vdW-DF2_prefactor_over_the_top_at_300_°C_per_s": "1.4e+13", "log10_rate_constant_per_s": {"rev-vdW-DF2": [-1.0, 1.5, 3.3], "r²SCAN+rVV10": [-2.1, 0.6, 2.5], "optB88-vdW": [-0.7, 1.7, 3.5], "RPBE": [-0.4, 2.0, 3.7], "range": [1.7, 1.4, 1.2], "range_without_RPBE": [1.4, 1.1, 1.0]}}, "backward": {"rev-vdW-DF2_zero_point_change_to_the_top_eV": -0.02, "rev-vdW-DF2_prefactor_over_the_top_at_300_°C_per_s": "8.1e+12", "log10_rate_constant_per_s": {"rev-vdW-DF2": [10.9, 11.3, 11.6], "r²SCAN+rVV10": [11.0, 11.4, 11.6], "optB88-vdW": [11.1, 11.4, 11.7], "RPBE": [11.6, 11.9, 12.0], "range": [0.7, 0.6, 0.4], "range_without_RPBE": [0.2, 0.1, 0.1]}}}, "in_rev-vdW-DF2": {"apart": {"Mo((CH3)3CN)(NH2)*": "Mo to 4 Mo; N to 1 Mo (×2)", "Mo((CH3)3CN)*": "Mo to 4 Mo; N to 1 Mo", "NH2*": "N to 2 Mo"}, "along_the_path": {"before": {"eV_against_the_top_on_the_structures_mesh": -1.36, "parting_Mo1–N16_Å": 2.1, "bonded": "Mo to 4 Mo; N to 1 Mo (×2)"}, "top": {"eV_against_the_top_on_the_structures_mesh": 0.0, "parting_Mo1–N16_Å": 2.99, "bonded": "Mo to 4 Mo; N to 1 Mo; N to 2 Mo"}, "after": {"eV_against_the_top_on_the_structures_mesh": -0.13, "parting_Mo1–N16_Å": 3.7, "bonded": "Mo to 4 Mo; N to 1 Mo; N to 2 Mo"}}, "at_the_top": {"bonds_to_the_slab_Å": {"Mo1–Mo(s)": [2.61, 2.7, 2.77, 2.82], "N15–Mo(s)": [2.02], "N16–Mo(s)": [2.17, 2.44]}, "own_bonds_Å": {"C2–C6": 1.53, "C6–C7": 1.54, "C6–C11": 1.53, "Mo1–N15": 1.88, "C6–N15": 1.46}, "bader_charge_e": -0.8, "bader_charges_e": {"Mo1": 0.48, "C2": 0.02, "C6": 0.37, "C7": -0.01, "C11": 0.02, "N15": -1.08, "N16": -1.19}, "work_function_eV": {"clean": 4.15, "with_it": 3.23}, "d_band_centre_of_the_bonded_atoms_when_clean_eV": -0.31, "largest_move_of_a_slab_atom_Å": 0.28, "wavenumbers_cm-1": "162i 46 58 65 100 120 167 193 202 224 228 276 277 284 349 388 423 483 487 585 627 681 738 770 888 893 926 978 994 1006 1163 1191 1194 1323 1324 1352 1410 1418 1423 1431 1441 1450 1467 2888 2889 2895 2951 2969 2973 2989 3009 3012 3305 3420", "structure_Å": "Mo1 0.00 0.00 1.52; C2 1.69 3.21 3.19; H3 0.62 3.46 3.05; H4 2.27 3.72 2.41; H5 2.02 3.57 4.17; C6 1.90 1.69 3.07; C7 1.10 0.96 4.16; H8 0.02 1.19 4.07; H9 1.25 -0.13 4.09; H10 1.41 1.27 5.17; C11 3.39 1.35 3.19; H12 3.78 1.65 4.17; H13 3.96 1.89 2.41; H14 3.56 0.27 3.05; N15 1.39 1.23 1.78; N16 -2.51 -1.62 1.51; H17 -2.76 -0.79 2.06; H18 -2.43 -2.42 2.14; Mo(s) -1.41 -1.47 -0.36; Mo(s) 1.66 1.50 -0.21; Mo(s) -1.22 1.51 -0.23; Mo(s) 1.51 -1.42 -0.21; Mo(s) -4.25 -1.54 -0.21"}}, "doubts": ["Some of these results are doubtful; see the notes after them."], "notes_on_the_results": {"doubts": ["Mo((CH3)3CN)(NH2)* had the program's warning on its electronic state: density in vacuum.", "Mo((CH3)3CN)* had the program's warning on its electronic state: density in vacuum."]}, "run_times": ["a search for a fragment's poses with the learned potential PET-MAD (126 atoms): 1,123 s on 16 vCPUs (AMD EPYC).", "a search for a step's saddles with the learned potential PET-MAD (126 atoms): 607 s on 16 vCPUs (AMD EPYC).", "rev-vdW-DF2 search for a saddle and its ends in our DFT code, with the learned potential PET-MAD choosing the steps, 2 runs (126 atoms): 1,193 to 1,962 s each on 16 vCPUs (Intel Xeon).", "rev-vdW-DF2 relaxation of a slab in our DFT code (108 atoms): 56 s on 16 vCPUs (AMD EPYC).", "rev-vdW-DF2 single point on a slab in our DFT code, with a search for lower electronic states, 3 runs (108 to 126 atoms): 44 to 733 s each on 16 vCPUs (AMD EPYC, Intel Xeon).", "r²SCAN+rVV10 single point on a slab in our DFT code, with a search for lower electronic states, 2 runs (108 to 126 atoms): 206 to 314 s each on 16 vCPUs (AMD EPYC, Intel Xeon).", "optB88-vdW single point on a slab in our DFT code, with a search for lower electronic states, 2 runs (108 to 126 atoms): 96 to 107 s each on 16 vCPUs (AMD EPYC, Intel Xeon).", "RPBE single point on a slab in our DFT code, with a search for lower electronic states, 2 runs (108 to 126 atoms): 61 to 78 s each on 16 vCPUs (AMD EPYC).", "searches for saddles and their ends with a learned potential, and not DFT (126 atoms): 21 s on one shared H100.", "rev-vdW-DF2 force constants of an adsorbate by finite differences in our DFT code, 3 runs (126 atoms): 1,021 to 3,913 s each on 16 vCPUs (AMD EPYC, Intel Xeon)."]}